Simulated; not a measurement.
{"formula": "La3BiTe2", "space_group": "P-3m1", "property": "Bader charges", "method": {"name": "r²SCAN+rVV10, with Bader's analysis of the density", "program": "our DFT code", "known_error": "In our tests on over 100 crystals, our DFT code's and VASP's mean charges of an element differed by 0.01 e in the median, and by about 0.3 e at most, in perchlorates, where our DFT code's match a calculation with all the electrons."}, "notes": ["A Bader charge is not an oxidation state: in a salt it's usually smaller, and in an alloy it also counts how the atoms share the space.", "Our own script averages the atoms' charges, and gives any maximum of the density on a bond between two like atoms of a non-metal or metalloid to those atoms.", "Electrons between the atoms, as in an electride, count as an atom's unless the density has a maximum there.", "The values leave out spin–orbit coupling."], "caution": "The crystal's structure or ground state is in some doubt; see the notes after the results.", "structure": {"cell": {"a": 4.616, "c": 11.252}, "sites": [["La", "1a", 0, 0, 0], ["La", "2d", "1/3", "2/3", 0.332], ["Bi", "1b", 0, 0, 0.5], ["Te", "2d", "1/3", "2/3", 0.8351]], "relaxed_in": "r²SCAN+rVV10", "starting_structure": "a calculated one from the Open Quantum Materials Database"}, "values": {"mean_charges_e": {"La": 1.52, "Bi": -1.62, "Te": -1.47}, "mean_basin_volumes_Å3": {"La": 25.0, "Bi": 45.9, "Te": 43.4}}, "ground_state": {"method": "r²SCAN+rVV10", "program": "our DFT code", "energy_above_hull_meV_per_atom": 5, "magnetic_order": "none"}, "notes_on_the_results": {"notes": ["The remaining notes are on the crystal's structure and ground state.", "Another structure of this formula, one from Alexandria in space group Cmmm, lies 5 meV per atom below the crystal."]}, "run_times": {"this_property": ["Our DFT code, r²SCAN+rVV10 single point with Bader charges (6 atoms, 540 k-points): 39 s on 4 vCPUs (Intel Xeon)."]}}